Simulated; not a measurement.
{"formula": "OsAl2", "space_group": "I4/mmm", "property": "Seebeck coefficient against doping and temperature", "of": {"carriers": "electrons"}, "method": {"name": "Boltzmann equation at a constant relaxation time, on HSE06's bands with spin–orbit coupling, as our own script fitted them to its levels and r²SCAN's", "program": "Our DFT code and BoltzTraP2 26.3.1", "known_error": "In our tests on 16 doped crystals with gaps under 1 eV in r²SCAN, it missed 66 measured coefficients by 20 μV/K in the median, and nine in ten by under 70."}, "notes": ["BoltzTraP2 interpolated the bands from 490 k-points that symmetry leaves distinct, and misses further points near the edges by about 1 meV.", "In an intermetallic compound of a transition metal, HSE06 can make the gap far too wide.", "Each mass is that of one parabolic band with as many electrons and the same conductivity or Seebeck coefficient. Those are of the electrons alone, and count the undoped crystal's own among them.", "The values without an axis are for grains of all orientations side by side.", "While one sign of carrier conducts, the coefficient depends on how the relaxation time changes with energy, and not on its length. The second set of values has scattering in proportion to the density of states, which in doped crystals missed measurements by more, nearly always falling short, and sometimes had the wrong sign.", "Doping only moves the Fermi level in the static crystal's bands, which is crude at 10²¹ per cm³. Phonon drag and polarons are left out, and whether the crystal can be so doped or so heated isn't calculated.", "The remaining notes are on the crystal's structure and ground state.", "In an intermetallic compound, boride, carbide or silicide of a transition metal, the gap in r²SCAN can be too wide as well as too narrow."], "caution": "Some of these results are doubtful; see the notes after them.", "values": {"net_doping_per_cm3": [1e+18, 1e+19, 1e+20, 1e+21], "seebeck_coefficient_microvolt_per_K": {"300 K": [-566, -370, -189, -85], "600 K": [-691, -494, -302, -141], "900 K": [-594, -556, -362, -180]}, "seebeck_coefficient_with_scattering_by_density_of_states_microvolt_per_K": {"300 K": [-499, -303, -124, -39], "600 K": [-601, -404, -214, -85], "900 K": [-135, -466, -282, -125]}, "seebeck_coefficient_by_axis_microvolt_per_K": {"a": {"300 K": [-562, -366, -185, -80], "600 K": [-684, -486, -294, -136], "900 K": [-616, -549, -355, -175]}, "c": {"300 K": [-573, -376, -197, -92], "600 K": [-703, -505, -313, -148], "900 K": [-567, -565, -371, -186]}}, "conductivity_over_relaxation_time_1e18_per_ohm_m_s": {"300 K": [0.043, 0.43, 4.2, 40], "600 K": [0.041, 0.41, 4.0, 38], "900 K": [0.045, 0.39, 3.8, 37]}, "conductivity_over_relaxation_time_by_axis_1e18_per_ohm_m_s": {"a": {"300 K": [0.041, 0.4, 3.9, 34], "600 K": [0.037, 0.36, 3.6, 33], "900 K": [0.038, 0.33, 3.3, 31]}, "c": {"300 K": [0.048, 0.48, 4.8, 51], "600 K": [0.049, 0.49, 4.9, 50], "900 K": [0.058, 0.49, 4.9, 49]}}, "undoped_seebeck_coefficient_microvolt_per_K": {"600 K": 421, "900 K": 286}, "undoped_seebeck_coefficient_with_scattering_by_density_of_states_microvolt_per_K": {"600 K": 818, "900 K": 565}, "undoped_seebeck_coefficient_by_axis_microvolt_per_K": {"a": {"600 K": 299, "900 K": 217}, "c": {"600 K": 541, "900 K": 353}}, "undoped_conductivity_over_relaxation_time_1e18_per_ohm_m_s": {"600 K": 0.0005, "900 K": 0.029}, "undoped_conductivity_over_relaxation_time_by_axis_1e18_per_ohm_m_s": {"a": {"600 K": 0.00037, "900 K": 0.022}, "c": {"600 K": 0.00076, "900 K": 0.045}}, "undoped_carriers_of_each_sign_per_cm3": {"600 K": 3400000000000000.0, "900 K": 2.1e+17}, "fermi_level_above_the_conduction_band_bottom_eV": {"300 K": [-0.1, -0.04, 0.03, 0.17], "600 K": [-0.27, -0.15, -0.02, 0.15], "900 K": [-0.46, -0.29, -0.1, 0.11]}, "conductivity_mass_in_electron_masses": {"300 K": [0.65, 0.66, 0.67, 0.71], "600 K": [0.69, 0.69, 0.7, 0.73], "900 K": [0.73, 0.73, 0.73, 0.76]}, "seebeck_mass_in_electron_masses": {"300 K": [1.8, 1.8, 1.9, 3.0], "600 K": [2.3, 2.3, 2.4, 2.8], "900 K": [2.5, 2.5, 2.6, 2.7]}, "highest_power_factor_over_relaxation_time_1e10_W_per_m_K2_s": {"300 K": 29, "600 K": 76, "900 K": 120}, "doping_at_that_power_factor_per_cm3": {"300 K": 1e+21, "600 K": 1e+21, "900 K": 1e+21}, "seebeck_coefficient_at_that_power_factor_microvolt_per_K": {"300 K": -85, "600 K": -141, "900 K": -180}, "with_a_coefficient_of_at_least_100_microvolt_per_K": {"highest_power_factor_over_relaxation_time_1e10_W_per_m_K2_s": {"300 K": 27}, "doping_at_that_power_factor_per_cm3": {"300 K": 7e+20}, "seebeck_coefficient_at_that_power_factor_microvolt_per_K": {"300 K": -100}}, "gap_of_these_bands_eV": 1.05}, "structure": {"cell": {"a": 3.157, "c": 8.31}, "sites": [["Os", "2a", 0, 0, 0], ["Al", "4e", 0, 0, 0.3387]], "relaxed_in": "r²SCAN", "starting_structure": "a calculated one from the Materials Project"}, "ground_state": {"method": "r²SCAN", "program": "our DFT code", "energy_above_hull_meV_per_atom": 0, "magnetic_order": "none"}, "notes_on_the_results": {"notes": ["The bands are r²SCAN's, corrected by a fit to HSE06's own levels at 78 k-points. Near the edges the fit misses a point that is left out of it by about 1 meV, on average.", "The bands have a gap of 1.05 eV, against a gap of 0.52 eV in r²SCAN with spin–orbit coupling.", "Within 0.3 eV of their bottom, the conduction bands have minima at a point near k = (0.31, 0.31, 1) (4 valleys) and at a point near k = (0.29, 0, 0.99) (4 valleys, 0.11 eV higher). Here k is in the reciprocal axes of the conventional cell. Valleys with a barrier of under 15 meV between them count as one.", "The undoped crystal's own electrons and holes change the coefficient by 10 μV/K or more up to 10¹⁸ per cm³ at 900 K, and the second set's often at heavier doping and lower temperature too. Those values hang on the gap, and on giving electrons and holes the same relaxation time.", "The undoped values hang on the gap, and the coefficient above all on the assumption that electrons and holes have the same relaxation time. At 600 K they hold only for a perfect crystal, since a real one's defects can outnumber so few carriers. At 600 K the coefficient can be tens of μV/K off, since the sums count no state over 18 kT from the Fermi level. At 300 K the gap is too wide for the sums to give them.", "The highest power factor is sought among the dopings of 10¹⁷ to 10²¹ per cm³ that give the coefficient the carriers' own sign, and leave the Fermi level within 0.5 eV of the gap. At 300, 600 and 900 K it is still rising at one of those limits. At 300 K its coefficient is under 100 μV/K in size, so the carriers' own conduction of heat would leave a poor thermoelectric.", "The remaining notes are on the crystal's structure and ground state.", "An estimate puts this formula's other structure higher. It rests on a stored DFT result in VASP's r²SCAN+rVV10, shifted by a fit to the scale of our DFT code's r²SCAN. Only the shift depends on a structure that a learned potential relaxed."]}, "run_times": {"this_property": ["Our DFT code, r²SCAN+SOC single point with band energies, 6 runs (3 atoms, 512 k-points): from 6 s (bands at 57 k-points) to 13 s (bands at 200 k-points) on 4 vCPUs (AMD EPYC), summing to 55 s.", "Gaussian-process model of a hybrid's correction to the bands, 3 runs: 1 to 2 s each on 4 vCPUs (AMD EPYC), summing to 4 s.", "Our DFT code, HSE06+SOC single point with band energies, 2 runs (3 atoms, 243 k-points, light settings): 8 s (bands at 20 k-points) and 16 s (bands at 28 k-points) on 16 vCPUs (AMD EPYC).", "BoltzTraP2, band interpolation and Boltzmann transport (3 atoms, 2 bands, 490 irreducible k-points): 35 s on 4 vCPUs (AMD EPYC).", "BoltzTraP2, band interpolation and search for valleys (3 atoms, 2 bands, 490 irreducible k-points): 31 s on 4 vCPUs (AMD EPYC).", "Together these used 15 vCPU-minutes."]}}